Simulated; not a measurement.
{"formula": "W2Mo", "space_group": "C2/m", "property": "optical response and colour of a metal", "method": {"name": "r²SCAN", "program": "dft", "known_error": "In our tests on 21 metals, its reflectance near 633 nm missed the measured one by 4 percentage points in the median, but by 19 to 28 in copper, TiN and AuAl₂, and in an earlier test by 38 in VN."}, "notes": ["The spectrum is that of independent particles, without local fields or spin–orbit coupling. The free electrons' damping isn't calculated, but taken as 0.1 eV. The transitions between bands are smeared by 0.1 eV, and their lifetimes, which would smooth peaks and dips, are left out.", "A reflectance is a flat surface's at normal incidence, and the colour is that of its mirror reflection in daylight. They and ε are means over polarisations. The film is free-standing and has that mean ε, and the sunlight is AM1.5G. The sphere is far smaller than the wavelength, and a value for a range is a mean over photon energy.", "The lowest plasmon is taken as the first energy at which ε₁ rises through zero with an ε₂ under 2, or under 5 if that zero is sharp. The strongest peak of energy loss can lie far higher. Over 8 eV ε₁ often grazes zero, so the plasmon can be many eV wide, and another zero could have counted. Its energy hasn't been tested against measurement."], "values": {"unscreened_plasma_energy_of_free_electrons_eV": 7.46, "polarisation_of_plasmon_and_onset": "none, as they are those of the mean ε", "lowest_plasmon_eV": 10.58, "interband_onset_eV": null, "reflectance_percent": {"450 nm": 53, "550 nm": 56, "633 nm": 57, "650 nm": 57}, "permittivity_at_633_nm": {"ε1": 5.2, "ε2": 29}, "interband_ε2": {"0.5 eV": 21, "0.75 eV": 26, "1 eV": 21, "1.25 eV": 18, "1.5 eV": 19, "2 eV": 28, "3 eV": 24, "5 eV": 24}, "colour_CIELAB": {"L*": 80, "a*": 0, "b*": 2, "C*": 2}, "sunlight_absorbed_by_an_opaque_piece_percent": 37, "daylight_through_a_10_nm_film_percent": 16, "width_of_hyperbolic_range_eV": 0.0, "absorption_of_a_small_sphere_in_water_um2_per_um3": {"400 to 700 nm": 9.7, "700 to 1350 nm": 5.3}, "mean_interband_ε2_from_800_to_2500_nm": 21}, "structure": {"cell": {"a": 10.003, "b": 3.163, "c": 6.327, "beta": 108.41}, "sites": [["W", "4i", 0.0005, 0, 0.2494], ["W", "4i", 0.3335, 0, 0.4164], ["Mo", "4i", 0.333, 0, 0.9167]], "relaxed_in": "r²SCAN", "starting_structure": "a calculated one from the Alexandria database"}, "ground_state": {"method": "r²SCAN", "program": "dft", "energy_above_hull_meV_per_atom": 10, "magnetic_order": "none"}, "notes_on_the_results": {"notes": ["The mean ε₁ first rises through zero at 1.48 eV, but with an ε₂ of 21 that is too damped to count as a plasmon. The lowest zero that is sharp, or has little loss, is the plasmon at 10.58 eV.", "Up to 8 eV, the mean ε₂ of the transitions between bands has local peaks of 28 at 2.0 eV and 26 at 5.2 eV. It is already over 1 at 0.3 eV, the lowest energy that is looked at, so no onset is given. A clear window, in which it stays under 1 just above the plasmon, is looked for only where the plasmon lies under 5 eV.", "Between 0.5 and 5 eV, a small sphere of it in water absorbs with its most prominent peak at 1.43 eV, where its cross-section for each volume is 7.5 μm² per μm³ and ε is −2.1 + 20i. By 5 eV that cross-section has risen further, to 21. The sphere's plasmon needs ε₁ near −3.5 and a small ε₂.", "From 5.01 eV to 5.07 eV, ε₁ is negative for one polarisation and positive for another. But to count as hyperbolic it has to be larger in size than ε₂ in both, and no such range is 0.05 eV wide. Within that stretch it comes nearest at 5.04 eV, where ε is −0.55 + 24i along b and 0.60 + 25i at 35° from a."]}, "run_times": {"this_property": ["r²SCAN single point with independent-particle optics (6 atoms, 768 k-points, 384-point k-mesh for the optics, 104 bands, k·p interpolation between the k-points): 5.4 min on 4 vCPUs (Intel Xeon)."]}}